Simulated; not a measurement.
{"formula": "BaTiSi3O9", "space_group": "P-6c2", "property": "relaxed structure and ground state", "method": {"name": "r²SCAN0", "program": "dft", "in_general": "The crystal is relaxed with density functional theory in a plane-wave PAW code, using r²SCAN0, a hybrid of r²SCAN with a quarter of exact exchange, with spin. DFT starts from a learned potential's guess (PET-MAD or PET-OMat) where that lies near the starting structure, and from the starting structure too where the guess goes far. A few collinear magnetic orders are tried wherever a moment survives, and the relaxation keeps the starting symmetry unless such an order lowers it. All this is at 0 K, for perfectly ordered crystals, without zero-point energy, spin–orbit coupling, a Hubbard U or long-range dispersion forces. Here r²SCAN relaxes each crystal first and searches its magnetic orders. r²SCAN0 then relaxes it again on a coarser k-mesh, and its energy is corrected to the usual mesh by the change that r²SCAN shows between the two. In HSE06, where we tested it, that leaves an error of about 2 meV per atom in an insulator, and up to 20 in a metal. Where both functionals give a crystal no moments and a gap of over 0.15 eV, and r²SCAN shows that the coarser mesh displaces its structure, that is corrected in the same way."}, "structure": {"cell": {"a": 6.62, "c": 9.736}, "sites": [["Ba", "2a", 0, 0, 0], ["Ti", "2c", "1/3", "2/3", 0], ["Si", "6k", 0.4485, 0.0442, 0.25], ["O", "6k", 0.4129, 0.2718, 0.25], ["O", "12l", 0.0971, 0.4222, 0.1131]], "relaxed_in": "r²SCAN0", "starting_structure": "a measured one from the Crystallography Open Database", "before_relaxation": {"space_group": "P-6c2", "cell": {"a": 6.641, "c": 9.759}, "sites": [["Ba", "2a", 0, 0, 0], ["Ti", "2c", "1/3", "2/3", 0], ["Si", "6k", 0.4484, 0.0439, 0.25], ["O", "6k", 0.4132, 0.2726, 0.25], ["O", "12l", 0.0969, 0.4213, 0.1128]]}}, "values": {"volume_Å3_per_atom": 13.2, "density_g_per_cm3": 3.72, "band_gap_eV": 6.26, "least_direct_gap_eV": 6.28, "magnetic_order": "none"}, "measured": ["Measured at an unlisted temperature: a = 6.641 Å and c = 9.759 Å (Fischer, Zeitschrift für Kristallographie 129, 222, 1969; COD 9008168). The relaxed volume is 0.9% smaller. In the measured cell, the relaxed fractional coordinates put every atom within 0.01 Å of its measured place."], "notes_on_the_results": {"notes": ["Relaxed BaTiSi₃O₉: space group P-6c2, 28 atoms in the primitive cell, 13.20 Å³ per atom, 3.72 g/cm³", "Neighbours: Ba has 12 O (6 at 2.76 and 6 at 3.42 Å). Ti has 6 O at 1.94 Å [TiO₆ octahedron]. Si has 4 O (2 at 1.60, 1 at 1.63 and 1 at 1.64 Å) [SiO₄ tetrahedron, angles 106 to 113°]. O1 has 2 Si at 1.63 and 1.64 Å (133° apart) and 2 Ba at 3.42 Å. O2 has 1 Si at 1.60 Å, 1 Ti at 1.94 Å (Si–O–Ti 137°) and 1 Ba at 2.76 Å. The shortest Si–Si distance is 2.99 Å, Ti–Si 3.29 Å, Ba–Si 3.74 Å and Ba–Ti 3.82 Å.", "Formation energy: −3.280 eV per atom, from bcc Ba (space group Im-3m), ω-Ti (space group P6/mmm; r²SCAN0 puts this form 25 meV per atom lower than hcp Ti), Si (space group Fd-3m) and O₂ molecules.", "Magnetism: no moments.", "r²SCAN had relaxed the crystal to 13.41 Å³ per atom.", "Band gap (r²SCAN0): 6.26 eV, indirect, from M to Γ. The least direct gap is 6.28 eV, at M. On this structure r²SCAN's gap is 3.80 eV, and its least direct gap is 3.82 eV."]}, "run_times": {"this_calculation": ["r²SCAN single point, 4 runs (28 atoms): from 9 s (18 k-points) to 35 s (144 k-points) on 4 vCPUs (AMD EPYC), summing to 96 s.", "r²SCAN relaxation (28 atoms, 48 k-points, 6 steps): 13 s on 16 vCPUs (AMD EPYC).", "r²SCAN0 relaxation (28 atoms, 18 k-points, 5 steps): 72 s on 16 vCPUs (AMD EPYC).", "r²SCAN single point with band energies, 2 runs (28 atoms, 48 k-points): 10 s (bands at 20 k-points) and 18 s (bands at 48 k-points) on 16 vCPUs (AMD EPYC).", "r²SCAN0 single point with band energies (28 atoms, 18 k-points, bands at 1 k-point): 28 s on 16 vCPUs (AMD EPYC).", "Together these used 44 vCPU-minutes."]}}